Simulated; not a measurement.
{"formula": "KNpF8", "space_group": "P4/nmm", "property": "Mössbauer parameters", "of": {"nucleus": "237Np"}, "method": {"name": "r²SCAN", "program": "dft", "known_error": "In our tests its isomer shifts missed 6 measured ones by 6 mm/s on average, of a range of 92."}, "notes": ["The parameters are for atoms at rest. They are calculated with harder PAW data than usual. Velocities are for the γ ray of 59.54 keV. The coupling is eQVzz, for the ground level's tabulated quadrupole moment Q of +3886 mb (Stone, IAEA, INDC(NDS)-0833, 2021).", "The isomer shift is against NpAl₂, from the density at the nucleus by a straight line that is fitted to the measured shifts of 6 sites. So few sites, of which only one is in a metal, make the known error itself unsure. The one of Np(VI) was missed by 16 mm/s when it was left out of the fit. We haven't compared this nucleus's calculated couplings with measured ones.", "Spin–orbit coupling is left out, which can move the gradients at and beside Np. In our tests it moved some heavy elements' by next to nothing, and Bi's in Bi₂Se₃ by over half.", "The remaining notes are on the crystal's structure and ground state.", "Where empty 5f levels set the gap, that in r²SCAN can be far narrower than a hybrid functional's, and we haven't tested it against measurement.", "With spin–orbit coupling a gap in r²SCAN is usually too narrow, so it needn't be nearer the real one than the gap without."], "values": {"sites": {"Np": {"isomer_shift_mm_per_s": -79, "quadrupole_coupling_mm_per_s": 127.57, "Vzz_1e21_V_per_m2": 65.2, "asymmetry": 0, "Vzz_axis": "along c"}}}, "structure": {"origin_choice": 2, "cell": {"a": 7.464, "c": 5.251}, "sites": [["K", "2a", 0.75, 0.25, 0], ["Np", "2c", 0.25, 0.25, 0.4091], ["F", "8i", 0.25, 0.0187, 0.6233], ["F", "8j", 0.0885, 0.0885, 0.185]], "relaxed_in": "r²SCAN", "starting_structure": "a guess, made by putting other elements into another crystal's structure, and relaxing or resizing it with learned potentials"}, "ground_state": {"method": "r²SCAN", "program": "dft", "energy_above_hull_meV_per_atom": 5, "magnetic_order": "none"}, "run_times": {"this_property": ["r²SCAN single point with electric field gradients (20 atoms, 175 k-points, 800 eV cutoff): 2.1 min on 4 vCPUs (Intel Xeon)."]}}